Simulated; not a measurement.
{"formula": "La3Pt8Sb", "space_group": "R3m", "property": "optical response and colour of a metal", "method": {"name": "r²SCAN", "program": "dft", "known_error": "In our tests on 21 metals, its reflectance near 633 nm missed the measured one by 4 percentage points in the median, but by 19 to 28 in copper, TiN and AuAl₂, and in an earlier test by 38 in VN."}, "notes": ["The spectrum is that of independent particles, without local fields or spin–orbit coupling. The free electrons' damping isn't calculated, but taken as 0.1 eV. The transitions between bands are smeared by 0.1 eV, and their lifetimes, which would smooth peaks and dips, are left out.", "A reflectance is a flat surface's at normal incidence, and the colour is that of its mirror reflection in daylight. They and ε are means over polarisations. The film is free-standing and has that mean ε, and the sunlight is AM1.5G. The sphere is far smaller than the wavelength, and a value for a range is a mean over photon energy.", "r²SCAN misplaces the f levels of La, so the transitions from or to them are unreliable.", "The lowest plasmon is taken as the first energy at which ε₁ rises through zero with an ε₂ under 2, or under 5 if that zero is sharp. The strongest peak of energy loss can lie far higher. Over 8 eV ε₁ often grazes zero, so the plasmon can be many eV wide, and another zero could have counted. Its energy hasn't been tested against measurement."], "values": {"unscreened_plasma_energy_of_free_electrons_eV": 2.43, "least_unscreened_plasma_energy_over_polarisations_eV": 2.21, "polarisation_of_plasmon_and_onset": "across c", "lowest_plasmon_eV": 12.55, "interband_onset_eV": null, "reflectance_percent": {"450 nm": 53, "550 nm": 53, "633 nm": 52, "650 nm": 52}, "permittivity_at_633_nm": {"ε1": 6.4, "ε2": 23}, "interband_ε2": {"0.5 eV": 64, "0.75 eV": 57, "1 eV": 23, "1.25 eV": 25, "1.5 eV": 21, "2 eV": 23, "3 eV": 17, "5 eV": 9.5}, "colour_CIELAB": {"L*": 78, "a*": 0, "b*": 0, "C*": 0}, "sunlight_absorbed_by_an_opaque_piece_percent": 45, "daylight_through_a_10_nm_film_percent": 20, "width_of_hyperbolic_range_eV": 0.0, "absorption_of_a_small_sphere_in_water_um2_per_um3": {"400 to 700 nm": 12, "700 to 1350 nm": 5.2}, "mean_interband_ε2_from_800_to_2500_nm": 36}, "structure": {"cell": {"a": 5.577, "c": 26.964}, "sites": [["La", "3a", 0, 0, 0], ["La", "3a", 0, 0, 0.133], ["La", "3a", 0, 0, 0.5272], ["Pt", "3a", 0, 0, 0.3208], ["Pt", "3a", 0, 0, 0.8238], ["Pt", "9b", 0.1613, 0.8387, 0.41], ["Pt", "9b", 0.1694, 0.8306, 0.904], ["Sb", "3a", 0, 0, 0.6645]], "relaxed_in": "r²SCAN", "starting_structure": "a calculated one from the Alexandria database"}, "ground_state": {"method": "r²SCAN", "program": "dft", "energy_above_hull_meV_per_atom": 63, "magnetic_order": "none"}, "notes_on_the_results": {"notes": ["The free electrons' plasma energy is 2.43 eV (2.5 across c and 2.2 along c). The plasmon is given for light polarised across c, where the crystal conducts best. That polarisation's ε₁ first rises through zero at 0.56 eV, but with an ε₂ of 65 that is too damped to count as a plasmon. The lowest zero that is sharp, or has little loss, is the plasmon at 12.55 eV.", "For light polarised across c, the ε₂ of the transitions between bands is already over 1 at 0.3 eV, the lowest energy that is looked at, so no onset is given. A clear window, in which it stays under 1 just above the plasmon, is looked for only where the plasmon lies under 5 eV.", "At 633 nm, depending on the polarisation, it reflects 50% across c and 56% along c, a contrast of 5 points by the unrounded values.", "The absorption of a small sphere of it in water has no strong, clear peak between 0.5 and 5 eV, but rises to 54 μm² per μm³ by 5 eV. The sphere's plasmon needs ε₁ near −3.5 and a small ε₂.", "From 0.35 eV to 0.55 eV, ε₁ is negative for one polarisation and positive for another, and that is the widest of several such stretches. But to count as hyperbolic it has to be larger in size than ε₂ in both, and no such range is 0.05 eV wide. Within that stretch it comes nearest at 0.50 eV, where ε is −9.7 + 69i across c and 9.2 + 68i along c."]}, "run_times": {"this_property": ["r²SCAN single point with independent-particle optics (12 atoms, 256 k-points, 243 bands, k·p interpolation between the k-points): 4.0 min on 4 vCPUs (Intel Xeon)."]}}